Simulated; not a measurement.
{"formula": "Rb4Mg3H10", "space_group": "Cmce", "property": "Seebeck coefficient against doping and temperature", "of": {"carriers": "holes"}, "method": {"name": "Boltzmann equation at a constant relaxation time, on r²SCAN's bands with spin–orbit coupling", "program": "The DFT code and BoltzTraP2 26.3.1", "known_error": "In our only tests with gaps over 1 eV in r²SCAN, on three oxides and TiCoSb, whose gaps reach 2.2 eV, it fell short of all 14 measured coefficients, typically by a third. Our checks add no k-points between the lines that a note describes, so a value can occasionally be off by several times what they show, above all where many bands cross near an edge, as in a supercell."}, "notes": ["Each mass is that of one parabolic band with as many holes and the same conductivity or Seebeck coefficient.", "While one sign of carrier conducts, the coefficient depends on how the relaxation time changes with energy, and not on its length. The second set of values has scattering in proportion to the density of states, which in doped crystals missed measurements by more, nearly always falling short, and sometimes had the wrong sign.", "Doping only moves the Fermi level in the static crystal's bands, which is crude at 10²¹ per cm³. Phonon drag and polarons are left out, and whether the crystal can be so doped or so heated isn't calculated.", "The remaining notes are on the crystal's structure and ground state.", "The gap in r²SCAN is typically 20 to 30% too narrow, by our tests."], "caution": "Some of these results are doubtful; see the notes after them.", "structure": {"cell": {"a": 6.004, "b": 14.091, "c": 13.393}, "sites": [["Rb", "8f", 0, 0.04, 0.3611], ["Rb", "8f", 0, 0.243, 0.1042], ["Mg", "4a", 0, 0, 0], ["Mg", "8f", 0, 0.1239, 0.844], ["H", "8e", 0.25, 0.3856, 0.25], ["H", "8f", 0, 0.0252, 0.1447], ["H", "8f", 0, 0.2426, 0.3554], ["H", "16g", 0.2135, 0.0988, 0.9616]], "relaxed_in": "r²SCAN", "starting_structure": "a calculated one from the Materials Project"}, "values": {"net_doping_per_cm3": [1e+18, 1e+19, 1e+20, 1e+21], "seebeck_coefficient_microvolt_per_K": {"300 K": [636, 438, 247, 99], "600 K": [734, 535, 339, 153], "900 K": [778, 580, 382, 189]}, "seebeck_coefficient_with_scattering_by_density_of_states_microvolt_per_K": {"300 K": [576, 378, 184, null], "600 K": [674, 476, 279, 105], "900 K": [737, 539, 342, 160]}, "seebeck_coefficient_by_axis_microvolt_per_K": {"a": {"300 K": [626, 428, 235, 76], "600 K": [711, 513, 316, 127], "900 K": [754, 556, 358, 164]}, "b": {"300 K": [749, 553, 373, 188], "600 K": [818, 619, 420, 214], "900 K": [827, 628, 430, 225]}, "c": {"300 K": [638, 440, 248, null], "600 K": [738, 539, 343, null], "900 K": [null, null, null, null]}}, "conductivity_over_relaxation_time_1e18_per_ohm_m_s": {"300 K": [0.013, 0.13, 1.3, 8.8], "600 K": [0.0081, 0.081, 0.79, 6.4], "900 K": [0.006, 0.06, 0.59, 5.2]}, "conductivity_over_relaxation_time_by_axis_1e18_per_ohm_m_s": {"a": {"300 K": [0.016, 0.16, 1.5, 9.3], "600 K": [0.0085, 0.085, 0.82, 6.2], "900 K": [0.0057, 0.057, 0.56, 4.6]}, "b": {"300 K": [0.0011, 0.011, 0.11, 1.8], "600 K": [0.0016, 0.016, 0.16, 1.8], "900 K": [0.0017, 0.017, 0.17, 1.7]}, "c": {"300 K": [0.022, 0.22, 2.1, null], "600 K": [0.014, 0.14, 1.4, null], "900 K": [null, null, null, null]}}, "fermi_level_below_the_valence_band_top_eV": {"300 K": [-0.13, -0.07, 0.0, 0.08], "600 K": [-0.33, -0.21, -0.09, 0.05], "900 K": [-0.55, -0.37, -0.19, 0.0]}, "conductivity_mass_in_electron_masses": {"300 K": [2.1, 2.2, 2.2, 3.2], "600 K": [3.5, 3.5, 3.6, 4.4], "900 K": [4.7, 4.7, 4.7, 5.4]}, "seebeck_mass_in_electron_masses": {"300 K": [3.0, 3.0, 3.1, 3.6], "600 K": [3.2, 3.2, 3.2, 3.1], "900 K": [3.0, 3.0, 3.0, 2.9]}, "highest_power_factor_over_relaxation_time_1e10_W_per_m_K2_s": {"300 K": 9.6, "600 K": 16, "900 K": 19}, "doping_at_that_power_factor_per_cm3": {"300 K": 4e+20, "600 K": 7e+20, "900 K": 1e+21}, "seebeck_coefficient_at_that_power_factor_microvolt_per_K": {"300 K": 146, "600 K": 182, "900 K": 189}, "gap_of_these_bands_eV": 3.97}, "ground_state": {"method": "r²SCAN", "program": "dft", "energy_above_hull_meV_per_atom": 0, "magnetic_order": "none"}, "notes_on_the_results": {"notes": ["The bands have a gap of 3.97 eV, against a gap of 3.97 eV without spin–orbit coupling.", "The sums count the calculated bands' states within 1.2 eV of the band edges, with BoltzTraP2's limit on the Fermi function's argument (fd._FD_XMAX) set to 60. For the second set, our script finds the mean squared velocity at each energy in bins of 0.005 meV, on up to eight randomly shifted k-meshes.", "BoltzTraP2 interpolated the bands from 567 k-points that symmetry leaves distinct, and misses further points near the edges by about 1 meV. The crystal's lattice planes lie up to 13.4 Å apart, so each k-point near a band edge was put on a line of 16 across the zone, at right angles to those planes. As a check, the sums were repeated with lines of half as many, and with a Fourier series that is smoother from one line to the next, each time with other random shifts. That changes the given tables of Seebeck coefficients and conductivities by 5% or less, with a coefficient's size taken as at least 86 μV/K and at most 500. Any that it changes by over 5%, or doesn't give, is null, as is an axis's coefficient wherever its conductivity is. So is any mass or power factor that rests on one, or itself changes by over 10%, or whose best doping isn't settled.", "The values without an axis are for grains of all orientations side by side. It can conduct under 5% as well along b as it does at best, so the coefficient there is of little use.", "The highest power factor is sought among the dopings of 10¹⁷ to 10²¹ per cm³ that give the coefficient the carriers' own sign, and leave the Fermi level within 0.5 eV of the gap. At 900 K it is still rising at one of those limits."]}, "run_times": {"this_property": ["r²SCAN+SOC single point with band energies, 3 runs (34 atoms, 16 k-points): from 19 s (bands at 23 k-points) to 81 s (bands at 125 k-points) on 16 vCPUs (AMD EPYC), summing to 2.4 min.", "r²SCAN+SOC single point with band energies, 2 runs (34 atoms, 16 k-points): 2.1 min (bands at 217 k-points) and 5.2 min (bands at 216 k-points) on 16 vCPUs (Intel Xeon).", "BoltzTraP2, band interpolation and Boltzmann transport, 3 runs (34 atoms, 15 bands): from 21 s to 27 s (both of those: 567 irreducible k-points) on 4 vCPUs (AMD EPYC), summing to 71 s.", "Together these used 2.7 vCPU-hours."]}}